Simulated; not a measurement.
{"formula": "Cu2CdSnS4", "space_group": "I-42m", "property": "barrier to an ion's migration", "of": {"ion": "Cu", "charge": 1, "mechanism": "vacancy", "path": "the easiest"}, "method": {"name": "HSE06 in a supercell, on paths from nudged elastic bands in the learned potential PET-MAD", "program": "The DFT code, with UPET 0.3.1 and ASE 3.30 for the paths", "known_error": "In our tests on 21 barriers of charged defects in insulators, nearly all of them vacancies, HSE06 missed the measured one by 0.16 eV on average and was too low in 17, where r²SCAN missed by 0.13 eV."}, "notes": ["The barrier is the least energy, above the lowest form of one isolated vacancy, at which the hops that were found join into an endless path. The energy to make the vacancy, its binding to other defects, and zero-point motion are left out.", "The supercell has 64 atoms and repeats every 11.2 Å, with the crystal's lattice held. The vacancy is made by removing Cu⁺, against a uniform background charge, so no polaron goes with it. The lattice is r²SCAN's, and HSE06's own could give another barrier. The potential has no notion of charge, so its own energies may be those of another charge.", "The potential's own figures and the size corrections come from structures that the learned potential PET-MAD relaxed and DFT didn't. The potential was trained on r²SCAN, and has no notion of charge.", "Each energy has its own size correction, for the strain between the defect and its periodic copies, which the potential finds in a cell of 320 atoms.", "HSE06 samples the supercell's whole zone with a mesh of 9 k-points.", "The search follows a limited number of forms and hops, and can miss a lower path.", "Fixed settings of the search for hops, unless a run says otherwise: BFGS relaxes the defect's forms to 0.015 eV/Å or for 150 steps, whichever comes first. Each hop is first relaxed halfway along, in up to 5 of the roomiest ways past the atoms in between. Only hops that may bear on a barrier, and a few more, get a band, by one of those ways. Another way gets one only if its middle lies below that band's top, so a lower way can be missed. A band starts with 5 to 9 images between its ends, and has springs of 1 eV/Å² and the improved tangent. FIRE moves it to 0.3 eV/Å or for 25 steps, and then, with its top image climbing and looser limits for the others, to 0.04 eV/Å or for 80 steps. A band that passes a resting place is split there. A top image that hasn't settled is then moved on its own, by BFGS. A hop is given up if its ends relax to other places, if over 0.12 eV/Å is left on its top image, or if an atom jumps over 2.2 Å between images. In a larger cell BFGS relaxes each form and saddle to 0.01 eV/Å or for 110 steps, with a saddle kept from moving along its unstable mode, or along its band if none is found. It counts as lost there if its fastest atom's distance to one of its 4 nearest neighbours changes by over 0.3 Å. Any band still running 120 minutes into the search is stopped, and so is any relaxation at 180 minutes.", "Fixed settings of the denser bands in PET-MAD: up to 12 hops that still have no saddle, and may decide the easiest path or the barrier that was asked for, get such bands from two starts, and keep the lower. Those have 7 to 35 images between their ends, whatever number the run has set, and springs of 5 eV/Å². FIRE moves them whole for up to 250 steps, and only then do their top images climb, by BFGS. They are given up 220 minutes into the search, and in this potential the search's other two limits on time are 180 minutes longer than usual.", "Fixed settings of DFT's correction of a hop: it takes up to 10 quasi-Newton steps, which start from the potential's force constants and move no atom over 0.2 Å. They end once the next is predicted to change the energy by under 0.02 eV, or 0.06 after the last that is allowed, and that change is added. A saddle whose first forces reach 0.15 eV/Å (rms) is also tested by a step off it, if any step is left. HSE06 takes its own such steps after the semilocal functional's, from that one's geometry and force constants wherever it has settled the cell.", "The values leave out spin–orbit coupling.", "The remaining notes are on the crystal's structure and ground state.", "r²SCAN puts Cu's and Ag's filled d levels too high, so such a compound's gap is typically 0.6 to 1.1 eV too narrow, and can close."], "values": {"barrier_eV": 1.14, "path_crosses_the_crystal": "in the ab plane", "hops_calculated_in_DFT": [{"between": "two Cu sites", "length_Å": 3.95, "direction": "along ⟨110⟩", "saddle_above_the_lowest_form_eV": 1.14}, {"between": "two Cu sites", "length_Å": 5.44, "direction": "along c", "saddle_above_the_lowest_form_eV": 1.23}, {"between": "two Cu sites", "length_Å": 5.58, "direction": "along a", "saddle_above_the_lowest_form_eV": 1.38}], "neighbours_of_the_moving_ion": {"at_the_limiting_saddle": "3 S at 2.17 to 2.36 Å and 1 Sn at 2.85 Å", "nearest_other_atom_there": "S at 3.35 Å", "nearest_S_there_had_they_not_moved": "1.83 to 2.44 Å", "nearest_S_when_it_is_on_its_lattice_site": "4 at 2.31 Å"}, "size_correction_in_the_barrier_eV": -0.02, "by_the_learned_potential_alone": {"barrier_eV": 1.15, "energies_along_the_limiting_hop_without_size_correction_eV": [0.0, 0.19, 0.83, 1.18, 1.12, 0.94, 0.56, 0.17, 0.0], "limiting_hop_bows_by_Å": 0.9}}, "structure": {"cell": {"a": 5.582, "c": 10.882}, "sites": [["Cu", "4d", 0, 0.5, 0.25], ["Cd", "2a", 0, 0, 0], ["Sn", "2b", 0, 0, 0.5], ["S", "8i", 0.2416, 0.2416, 0.3603]], "relaxed_in": "r²SCAN", "starting_structure": "a calculated one from the Materials Project"}, "ground_state": {"method": "r²SCAN", "program": "dft", "energy_above_hull_meV_per_atom": 6, "magnetic_order": "none"}, "notes_on_the_results": {"notes": ["For comparison, r²SCAN by the DFT code puts the limiting saddle 1.16 eV above the same form of the vacancy, with the same correction for the cell's size, where HSE06 has 1.14. r²SCAN's forces were already small for the vacancy and the saddle, which it left as the potential had relaxed them.", "On the vacancy as the potential had relaxed it, HSE06 found forces of 0.29 eV/Å (rms), and took 1 step, which moved atoms by up to 0.04 Å. On the saddle as the potential had relaxed it, HSE06 found forces of 0.29 eV/Å (rms), and took 1 step, which moved atoms by up to 0.14 Å.", "HSE06's barrier was sought only for the easiest path. In the semilocal functional, the easiest path takes 1.16 eV, and joining hops into one network in all three directions takes 1.30 eV, by a calculation that rests partly on structures which only the potential relaxed.", "In the supercell the potential has 1.18 eV for the saddle that limits its own easiest path, and on the same structures, with no atom moved, a second potential, PET-OMat, has 1.17 eV."]}, "run_times": {"this_property": ["HSE06 single point (8 atoms, 75 k-points): 17 s on 16 vCPUs (Intel Xeon).", "HSE06 single point, 11 runs (63 atoms, 9 k-points, charged cell): 2.2 to 6.0 min each on 32 vCPUs (Intel Xeon), summing to 44 min.", "The learned potential PET-MAD, relaxations and nudged elastic bands for a vacancy's hops, then single points of the smaller cell in PET-OMat (63 atoms, at least 3 paths, minima and saddles relaxed again with 319 atoms): 3.9 min on 16 vCPUs (AMD EPYC).", "The learned potential PET-MAD, finite-difference Hessian to precondition DFT's steps, 4 runs (63 atoms): 43 to 72 s each on 4 vCPUs (AMD EPYC), summing to 4.0 min.", "r²SCAN single point, 4 runs (63 atoms, 9 k-points, charged cell): 12 to 45 s each on 16 vCPUs, summing to 1.9 min.", "Together these used 25 vCPU-hours."]}}